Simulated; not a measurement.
{"material": "amorphous Nb₀.₆Ti₀.₄O₂.₃ on 4H-SiC", "family": "amorphous insulators on GaN and silicon carbide", "design": {"channel": "4H-SiC", "host": "Nb", "guest": "Ti", "share": 0.4, "nitrogen": 0}, "what": "one periodic stack of amorphous Nb₀.₆Ti₀.₄O₂.₃ and 4H-SiC(0001), with two interfaces", "formula": "Nb18Ti12C120H24O81Si120", "method": "Quenched from the melt with the learned potential PET-MAD, and partly relaxed in r²SCAN with the channel's inner planes held. The barriers use this stack's line-up, HSE06 edges for the channel, and dielectric-dependent PBE0 edges for the vibrating glass. The channel is two mirrored halves, whose backs are capped with hydrogen and face each other across a gap.", "check_against_measurements": {"summary": "Barriers for holes were compared with 18 photoemission values from three groups, mostly of simple oxides on GaN. A change of insulator within one group's values was 0.63 eV off, against 1.03 eV for predicting no change, but among the metal oxides alone it was hardly better than predicting no change. Barriers for electrons failed the same check (1.6 eV off, no better than no change), and oxynitrides, the interface's own dipole and the other properties are unchecked.", "properties": {"barrier for holes": {"bar": "missed, with an error in a change of 0.63 eV, where 0.5 was allowed and predicting no change gives 1.03", "least_change_taken_as_resolved": "0.65 eV"}}, "failed": {"barrier for electrons": "an error in a change of 1.63 eV, against a bar of 0.50 and 1.60 for predicting no change"}}, "known_limit": "Against 12 measured cases on GaN and SiC, ten of this method's conduction edges were within about 0.8 eV, as often high as low. MgO's was about 3 eV too low, and that of an oxide of Al and Ti 1.5 eV too high. So a change in the barrier for electrons between insulators was no better than predicting none.", "caveats": ["By our own rule, a cell is partly crystallised if its cations' strongest Bragg peak is over half a perfect crystal's. Glassy ones have 0.15 to 0.4 of it, and some lie between.", "The hybrid's gaps of these glasses can miss those of real films by about 2 eV either way. Silica's is 9.9 eV against a measured 8.9 (Afanas'ev and Stesmans, 2000), and MgO's barriers on GaN are 2.3 eV for holes and 0.1 for electrons, against a measured 1.2 and 2.8 (Supardan and colleagues, 2019)."], "quench_ps": 13.8, "partly_crystallised": false, "strongest_bragg_peak_of_the_cations": 0.245, "barriers_ev": {"electrons": -0.281, "holes": 2.017}, "r2scan_gap_at_one_k_point_ev": 1.776, "largest_force_left_ev_angstrom": 0.163, "structure_from_learned_potential": {"lattice_angstrom": [[9.228, 5.328, 0.0], [-9.228, 5.328, 0.0], [0.0, 0.0, 48.684]], "sites_fractional": [["Si", 0.0007, 0.504, 0.5631], ["Si", 0.1659, 0.8353, 0.5612], ["Si", 0.9969, 0.9992, 0.5623], ["Si", 0.1709, 0.3332, 0.5652], ["Si", 0.3302, 0.6686, 0.5616], ["Si", 0.3314, 0.1662, 0.5619], ["Si", 0.4989, 0.5043, 0.5636], ["Si", 0.6609, 0.836, 0.5644], ["Si", 0.4999, 0.0021, 0.563], ["Si", 0.6644, 0.3328, 0.5633], ["Si", 0.8359, 0.6727, 0.5644], ["Si", 0.8326, 0.1684, 0.5624], ["C", 0.1654, 0.668, 0.5489], ["C", 0.3344, 0.0017, 0.5496], ["C", 0.1649, 0.1674, 0.55], ["C", 0.3317, 0.5013, 0.5502], ["C", 0.4968, 0.8347, 0.5497], ["C", 0.4996, 0.3365, 0.5507], ["C", 0.6668, 0.6704, 0.5515], ["C", 0.8296, 0.0005, 0.5504], ["C", 0.6662, 0.1683, 0.5497], ["C", 0.8315, 0.5017, 0.5512], ["C", 0.9995, 0.8348, 0.5491], ["C", 0.0027, 0.3352, 0.5517], ["Si", 0.1664, 0.6667, 0.5107], ["Si", 0.3336, 0.0002, 0.511], ["Si", 0.1661, 0.1671, 0.5113], ["Si", 0.3328, 0.4999, 0.5114], ["Si", 0.4996, 0.8336, 0.5112], ["Si", 0.5002, 0.3343, 0.5115], ["Si", 0.6668, 0.6676, 0.512], ["Si", 0.8322, 0.9997, 0.5115], ["Si", 0.6665, 0.1668, 0.5111], ["Si", 0.8329, 0.5004, 0.5118], ["Si", 0.9996, 0.8333, 0.511], ["Si", 0.001, 0.3336, 0.5119], ["C", 0.1667, 0.5, 0.4984], ["C", 0.3333, 0.8333, 0.4984], ["C", 0.1667, 1.0, 0.4984], ["C", 0.3333, 0.3333, 0.4984], ["C", 0.5, 0.6667, 0.4984], ["C", 0.5, 0.1667, 0.4984], ["C", 0.6667, 0.5, 0.4984], ["C", 0.8333, 0.8333, 0.4984], ["C", 0.6667, 1.0, 0.4984], ["C", 0.8333, 0.3333, 0.4984], ["C", 0.0, 0.6667, 0.4984], ["C", 0.0, 0.1667, 0.4984], ["Si", 0.1667, 0.5, 0.4595], ["Si", 0.3333, 0.8333, 0.4595], ["Si", 0.1667, 1.0, 0.4595], ["Si", 0.3333, 0.3333, 0.4595], ["Si", 0.5, 0.6667, 0.4595], ["Si", 0.5, 0.1667, 0.4595], ["Si", 0.6667, 0.5, 0.4595], ["Si", 0.8333, 0.8333, 0.4595], ["Si", 0.6667, 1.0, 0.4595], ["Si", 0.8333, 0.3333, 0.4595], ["Si", 0.0, 0.6667, 0.4595], ["Si", 0.0, 0.1667, 0.4595], ["C", 0.1667, 0.6667, 0.4465], ["C", 0.3333, 0.0, 0.4465], ["C", 0.1667, 0.1667, 0.4465], ["C", 0.3333, 0.5, 0.4465], ["C", 0.5, 0.8333, 0.4465], ["C", 0.5, 0.3333, 0.4465], ["C", 0.6667, 0.6667, 0.4465], ["C", 0.8333, 0.0, 0.4465], ["C", 0.6667, 0.1667, 0.4465], ["C", 0.8333, 0.5, 0.4465], ["C", 0.0, 0.8333, 0.4465], ["C", 0.0, 0.3333, 0.4465], ["Si", 0.1667, 0.6667, 0.4077], ["Si", 0.3333, 0.0, 0.4077], ["Si", 0.1667, 0.1667, 0.4077], ["Si", 0.3333, 0.5, 0.4077], ["Si", 0.5, 0.8333, 0.4077], ["Si", 0.5, 0.3333, 0.4077], ["Si", 0.6667, 0.6667, 0.4077], ["Si", 0.8333, 0.0, 0.4077], ["Si", 0.6667, 0.1667, 0.4077], ["Si", 0.8333, 0.5, 0.4077], ["Si", 0.0, 0.8333, 0.4077], ["Si", 0.0, 0.3333, 0.4077], ["C", 1.0, 0.5, 0.3949], ["C", 0.1667, 0.8333, 0.3949], ["C", 0.0, 0.0, 0.3949], ["C", 0.1667, 0.3333, 0.3949], ["C", 0.3333, 0.6667, 0.3949], ["C", 0.3333, 0.1667, 0.3949], ["C", 0.5, 0.5, 0.3949], ["C", 0.6667, 0.8333, 0.3949], ["C", 0.5, 1.0, 0.3949], ["C", 0.6667, 0.3333, 0.3949], ["C", 0.8333, 0.6667, 0.3949], ["C", 0.8333, 0.1667, 0.3949], ["Si", 1.0, 0.5, 0.356], ["Si", 0.1667, 0.8333, 0.356], ["Si", 0.0, 0.0, 0.356], ["Si", 0.1667, 0.3333, 0.356], ["Si", 0.3333, 0.6667, 0.356], ["Si", 0.3333, 0.1667, 0.356], ["Si", 0.5, 0.5, 0.356], ["Si", 0.6667, 0.8333, 0.356], ["Si", 0.5, 1.0, 0.356], ["Si", 0.6667, 0.3333, 0.356], ["Si", 0.8333, 0.6667, 0.356], ["Si", 0.8333, 0.1667, 0.356], ["C", 0.1667, 0.6667, 0.3431], ["C", 0.3333, 0.0, 0.3431], ["C", 0.1667, 0.1667, 0.3431], ["C", 0.3333, 0.5, 0.3431], ["C", 0.5, 0.8333, 0.3431], ["C", 0.5, 0.3333, 0.3431], ["C", 0.6667, 0.6667, 0.3431], ["C", 0.8333, 0.0, 0.3431], ["C", 0.6667, 0.1667, 0.3431], ["C", 0.8333, 0.5, 0.3431], ["C", 0.0, 0.8333, 0.3431], ["C", 0.0, 0.3333, 0.3431], ["H", 0.1667, 0.6667, 0.3211], ["H", 0.3333, 0.0, 0.3211], ["H", 0.1667, 0.1667, 0.3211], ["H", 0.3333, 0.5, 0.3211], ["H", 0.5, 0.8333, 0.3211], ["H", 0.5, 0.3333, 0.3211], ["H", 0.6667, 0.6667, 0.3211], ["H", 0.8333, 0.0, 0.3211], ["H", 0.6667, 0.1667, 0.3211], ["H", 0.8333, 0.5, 0.3211], ["H", 0.0, 0.8333, 0.3211], ["H", 0.0, 0.3333, 0.3211], ["Si", 0.999, 0.5012, 0.9997], ["Si", 0.1641, 0.8337, 0.0008], ["Si", 0.0026, 0.0003, 0.0012], ["Si", 0.1713, 0.3306, 0.9976], ["Si", 0.3306, 0.6732, 0.9986], ["Si", 0.3343, 0.1658, 0.9994], ["Si", 0.5057, 0.51, 0.9995], ["Si", 0.6701, 0.8385, 0.0009], ["Si", 0.504, 0.0042, 0.0006], ["Si", 0.6679, 0.3368, 0.9987], ["Si", 0.835, 0.6738, 0.9993], ["Si", 0.8354, 0.172, 0.0008], ["C", 0.1643, 0.667, 0.0131], ["C", 0.3348, 0.0007, 0.0128], ["C", 0.1702, 0.1679, 0.013], ["C", 0.3336, 0.5039, 0.0109], ["C", 0.5007, 0.8354, 0.0127], ["C", 0.5008, 0.3369, 0.0114], ["C", 0.6701, 0.6725, 0.0136], ["C", 0.8359, 0.0052, 0.0131], ["C", 0.6687, 0.1717, 0.0135], ["C", 0.8328, 0.5036, 0.0121], ["C", 1.0, 0.8339, 0.0142], ["C", 0.0053, 0.3362, 0.0119], ["Si", 0.1661, 0.6663, 0.0516], ["Si", 0.3335, 0.0002, 0.0516], ["Si", 0.1676, 0.1672, 0.0516], ["Si", 0.333, 0.5006, 0.0507], ["Si", 0.4998, 0.8333, 0.0516], ["Si", 0.5002, 0.334, 0.051], ["Si", 0.6674, 0.6676, 0.0519], ["Si", 0.8337, 0.001, 0.0518], ["Si", 0.667, 0.1678, 0.0519], ["Si", 0.8331, 0.5007, 0.0512], ["Si", 0.9997, 0.8329, 0.0521], ["Si", 0.0015, 0.3339, 0.0512], ["C", 0.1667, 0.5, 0.0645], ["C", 0.3333, 0.8333, 0.0645], ["C", 0.1667, 1.0, 0.0645], ["C", 0.3333, 0.3333, 0.0645], ["C", 0.5, 0.6667, 0.0645], ["C", 0.5, 0.1667, 0.0645], ["C", 0.6667, 0.5, 0.0645], ["C", 0.8333, 0.8333, 0.0645], ["C", 0.6667, 1.0, 0.0645], ["C", 0.8333, 0.3333, 0.0645], ["C", 0.0, 0.6667, 0.0645], ["C", 0.0, 0.1667, 0.0645], ["Si", 0.1667, 0.5, 0.1034], ["Si", 0.3333, 0.8333, 0.1034], ["Si", 0.1667, 1.0, 0.1034], ["Si", 0.3333, 0.3333, 0.1034], ["Si", 0.5, 0.6667, 0.1034], ["Si", 0.5, 0.1667, 0.1034], ["Si", 0.6667, 0.5, 0.1034], ["Si", 0.8333, 0.8333, 0.1034], ["Si", 0.6667, 1.0, 0.1034], ["Si", 0.8333, 0.3333, 0.1034], ["Si", 0.0, 0.6667, 0.1034], ["Si", 0.0, 0.1667, 0.1034], ["C", 0.1667, 0.6667, 0.1164], ["C", 0.3333, 0.0, 0.1164], ["C", 0.1667, 0.1667, 0.1164], ["C", 0.3333, 0.5, 0.1164], ["C", 0.5, 0.8333, 0.1164], ["C", 0.5, 0.3333, 0.1164], ["C", 0.6667, 0.6667, 0.1164], ["C", 0.8333, 0.0, 0.1164], ["C", 0.6667, 0.1667, 0.1164], ["C", 0.8333, 0.5, 0.1164], ["C", 0.0, 0.8333, 0.1164], ["C", 0.0, 0.3333, 0.1164], ["Si", 0.1667, 0.6667, 0.1552], ["Si", 0.3333, 0.0, 0.1552], ["Si", 0.1667, 0.1667, 0.1552], ["Si", 0.3333, 0.5, 0.1552], ["Si", 0.5, 0.8333, 0.1552], ["Si", 0.5, 0.3333, 0.1552], ["Si", 0.6667, 0.6667, 0.1552], ["Si", 0.8333, 0.0, 0.1552], ["Si", 0.6667, 0.1667, 0.1552], ["Si", 0.8333, 0.5, 0.1552], ["Si", 0.0, 0.8333, 0.1552], ["Si", 0.0, 0.3333, 0.1552], ["C", 1.0, 0.5, 0.168], ["C", 0.1667, 0.8333, 0.168], ["C", 0.0, 0.0, 0.168], ["C", 0.1667, 0.3333, 0.168], ["C", 0.3333, 0.6667, 0.168], ["C", 0.3333, 0.1667, 0.168], ["C", 0.5, 0.5, 0.168], ["C", 0.6667, 0.8333, 0.168], ["C", 0.5, 1.0, 0.168], ["C", 0.6667, 0.3333, 0.168], ["C", 0.8333, 0.6667, 0.168], ["C", 0.8333, 0.1667, 0.168], ["Si", 1.0, 0.5, 0.2069], ["Si", 0.1667, 0.8333, 0.2069], ["Si", 0.0, 0.0, 0.2069], ["Si", 0.1667, 0.3333, 0.2069], ["Si", 0.3333, 0.6667, 0.2069], ["Si", 0.3333, 0.1667, 0.2069], ["Si", 0.5, 0.5, 0.2069], ["Si", 0.6667, 0.8333, 0.2069], ["Si", 0.5, 1.0, 0.2069], ["Si", 0.6667, 0.3333, 0.2069], ["Si", 0.8333, 0.6667, 0.2069], ["Si", 0.8333, 0.1667, 0.2069], ["C", 0.1667, 0.6667, 0.2198], ["C", 0.3333, 0.0, 0.2198], ["C", 0.1667, 0.1667, 0.2198], ["C", 0.3333, 0.5, 0.2198], ["C", 0.5, 0.8333, 0.2198], ["C", 0.5, 0.3333, 0.2198], ["C", 0.6667, 0.6667, 0.2198], ["C", 0.8333, 0.0, 0.2198], ["C", 0.6667, 0.1667, 0.2198], ["C", 0.8333, 0.5, 0.2198], ["C", 0.0, 0.8333, 0.2198], ["C", 0.0, 0.3333, 0.2198], ["H", 0.1667, 0.6667, 0.2418], ["H", 0.3333, 0.0, 0.2418], ["H", 0.1667, 0.1667, 0.2418], ["H", 0.3333, 0.5, 0.2418], ["H", 0.5, 0.8333, 0.2418], ["H", 0.5, 0.3333, 0.2418], ["H", 0.6667, 0.6667, 0.2418], ["H", 0.8333, 0.0, 0.2418], ["H", 0.6667, 0.1667, 0.2418], ["H", 0.8333, 0.5, 0.2418], ["H", 0.0, 0.8333, 0.2418], ["H", 0.0, 0.3333, 0.2418], ["O", 0.9983, 0.1871, 0.8791], ["O", 0.438, 0.9256, 0.7559], ["O", 0.6585, 0.3118, 0.5971], ["O", 0.44, 0.608, 0.7049], ["Ti", 0.2309, 0.212, 0.9363], ["O", 0.4849, 0.5132, 0.5973], ["O", 0.8292, 0.3332, 0.646], ["O", 0.2069, 0.7773, 0.8556], ["Nb", 0.2248, 0.7453, 0.9347], ["Ti", 0.5105, 0.8547, 0.6231], ["Ti", 0.6041, 0.7073, 0.8488], ["O", 0.5881, 0.8307, 0.9201], ["O", 0.1387, 0.5131, 0.6431], ["Nb", 0.3494, 0.7615, 0.8355], ["Nb", 0.44, 0.7715, 0.7269], ["O", 0.7598, 0.8721, 0.8668], ["O", 0.759, 0.5448, 0.7742], ["O", 0.5901, 0.2321, 0.7875], ["O", 0.0613, 0.7504, 0.9215], ["O", 0.1592, 0.4845, 0.8619], ["O", 0.9506, 0.4378, 0.7693], ["O", 0.6773, 0.8489, 0.9672], ["O", 0.8362, 0.8181, 0.9199], ["O", 0.0323, 0.5885, 0.6873], ["Nb", 0.651, 0.7865, 0.7866], ["O", 0.3378, 0.1558, 0.9653], ["O", 0.2224, 0.6369, 0.806], ["O", 0.6537, 0.5285, 0.9173], ["O", 0.0156, 0.5256, 0.5963], ["O", 0.1479, 0.8252, 0.9675], ["O", 0.3616, 0.9429, 0.9236], ["O", 0.1388, 0.3838, 0.6921], ["Nb", 0.9228, 0.9904, 0.8882], ["O", 0.8241, 0.1741, 0.5968], ["O", 0.3557, 0.2892, 0.7006], ["O", 0.7234, 0.7098, 0.8163], ["O", 0.5117, 0.0074, 0.5968], ["O", 0.5307, 0.5422, 0.9668], ["O", 0.2019, 0.5937, 0.9139], ["Nb", 0.0003, 0.4244, 0.6712], ["O", 0.3221, 0.7753, 0.6984], ["O", 0.7209, 0.1549, 0.7541], ["Nb", 0.9617, 0.8529, 0.6248], ["Nb", 0.106, 0.3936, 0.8928], ["O", 0.8472, 0.0646, 0.9214], ["O", 0.8294, 0.1815, 0.9667], ["O", 0.5265, 0.7118, 0.7566], ["O", 0.3132, 0.8112, 0.6415], ["O", 0.6845, 0.9742, 0.794], ["O", 0.3227, 0.6699, 0.5965], ["O", 0.6492, 0.161, 0.9247], ["O", 0.2471, 0.6419, 0.7467], ["O", 0.457, 0.577, 0.9178], ["O", 0.8298, 0.8355, 0.6466], ["Nb", 0.636, 0.6741, 0.9364], ["O", 0.0138, 0.8923, 0.8183], ["O", 0.1811, 0.3064, 0.9644], ["O", 0.7005, 0.3476, 0.7279], ["Nb", 0.3274, 0.4346, 0.6869], ["O", 0.9859, 0.9908, 0.5953], ["Nb", 0.5535, 0.0382, 0.7836], ["Ti", 0.3767, 0.1409, 0.6825], ["O", 0.6735, 0.3315, 0.9648], ["O", 0.9815, 0.4852, 0.9659], ["O", 0.5304, 0.1354, 0.695], ["O", 0.877, 0.6461, 0.8695], ["O", 0.0996, 0.0461, 0.9215], ["O", 0.9604, 0.6343, 0.8171], ["Ti", 0.353, 0.528, 0.6189], ["O", 0.8518, 0.695, 0.5975], ["O", 0.0491, 0.9432, 0.8714], ["O", 0.8592, 0.2507, 0.6956], ["O", 0.6356, 0.8419, 0.5975], ["O", 0.2254, 0.9554, 0.6842], ["Ti", 0.8386, 0.3368, 0.9448], ["O", 0.4387, 0.941, 0.8161], ["O", 0.3262, 0.3936, 0.6482], ["O", 0.4162, 0.2011, 0.6479], ["Nb", 0.7469, 0.376, 0.7644], ["O", 0.4679, 0.7609, 0.8631], ["Ti", 0.1435, 0.6808, 0.6179], ["O", 0.3161, 0.696, 0.9658], ["Nb", 0.9177, 0.7495, 0.7931], ["O", 0.2487, 0.3393, 0.9069], ["O", 0.0702, 0.7616, 0.768], ["O", 0.6086, 0.9437, 0.715], ["Nb", 0.7016, 0.1948, 0.6211], ["O", 0.419, 0.2473, 0.9182], ["Nb", 0.6914, 0.1553, 0.7155], ["Ti", 0.2016, 0.7851, 0.6731], ["O", 0.0075, 0.989, 0.9685], ["O", 0.4669, 0.6804, 0.6403], ["Nb", 0.6776, 0.9989, 0.9383], ["O", 0.9319, 0.3711, 0.913], ["O", 0.6247, 0.0218, 0.6427], ["O", 0.3266, 0.1597, 0.5951], ["O", 0.4947, 0.7057, 0.8163], ["Nb", 0.0215, 0.7695, 0.8506], ["Ti", 0.4771, 0.4436, 0.8995], ["Ti", 0.9899, 0.8481, 0.9424], ["O", 0.198, 0.3373, 0.5991], ["Nb", 0.1205, 0.6196, 0.7741], ["O", 0.1641, 0.8279, 0.5947], ["Ti", 0.4695, 0.1255, 0.9376], ["Ti", 0.2691, 0.2047, 0.6261], ["O", 0.5189, 0.0162, 0.9672], ["O", 0.8356, 0.6942, 0.9656], ["O", 0.529, 0.5319, 0.8656], ["O", 0.8267, 0.8335, 0.7696], ["O", 0.0454, 0.7326, 0.6429], ["O", 0.1254, 0.0507, 0.6401]]}, "structure_after_r2scan": {"lattice_angstrom": [[9.228, 5.328, 0.0], [-9.228, 5.328, 0.0], [0.0, 0.0, 48.684]], "sites_fractional": [["Si", 0.9985, 0.4997, 0.5628], ["Si", 0.1644, 0.8312, 0.5617], ["Si", 0.9978, 0.9973, 0.5634], ["Si", 0.1675, 0.3347, 0.5637], ["Si", 0.3301, 0.6652, 0.5617], ["Si", 0.3306, 0.165, 0.5617], ["Si", 0.4978, 0.4997, 0.5624], ["Si", 0.6601, 0.8314, 0.5641], ["Si", 0.4981, 0.9983, 0.5631], ["Si", 0.6625, 0.328, 0.5637], ["Si", 0.8344, 0.669, 0.5642], ["Si", 0.8299, 0.1649, 0.5629], ["C", 0.1647, 0.6651, 0.5492], ["C", 0.3322, 0.9988, 0.55], ["C", 0.1638, 0.1662, 0.5504], ["C", 0.3321, 0.5, 0.5494], ["C", 0.4963, 0.832, 0.5498], ["C", 0.499, 0.333, 0.5504], ["C", 0.6661, 0.667, 0.5511], ["C", 0.8301, 0.9979, 0.5511], ["C", 0.6644, 0.1646, 0.5497], ["C", 0.8297, 0.4982, 0.5514], ["C", 0.999, 0.8327, 0.5495], ["C", 0.9984, 0.3317, 0.551], ["Si", 0.1664, 0.6663, 0.5108], ["Si", 0.3332, 0.9995, 0.5112], ["Si", 0.1658, 0.1666, 0.5114], ["Si", 0.333, 0.5, 0.511], ["Si", 0.4994, 0.8331, 0.5112], ["Si", 0.5003, 0.3336, 0.5113], ["Si", 0.6668, 0.667, 0.5118], ["Si", 0.8325, 0.9993, 0.5117], ["Si", 0.6663, 0.1662, 0.5112], ["Si", 0.8324, 0.4996, 0.5119], ["Si", 0.9997, 0.8331, 0.5112], ["Si", 0.9997, 0.3328, 0.5116], ["C", 0.1667, 0.5, 0.4984], ["C", 0.3333, 0.8333, 0.4984], ["C", 0.1667, 1.0, 0.4984], ["C", 0.3333, 0.3333, 0.4984], ["C", 0.5, 0.6667, 0.4984], ["C", 0.5, 0.1667, 0.4984], ["C", 0.6667, 0.5, 0.4984], ["C", 0.8333, 0.8333, 0.4984], ["C", 0.6667, 1.0, 0.4984], ["C", 0.8333, 0.3333, 0.4984], ["C", 0.0, 0.6667, 0.4984], ["C", 0.0, 0.1667, 0.4984], ["Si", 0.1667, 0.5, 0.4595], ["Si", 0.3333, 0.8333, 0.4595], ["Si", 0.1667, 1.0, 0.4595], ["Si", 0.3333, 0.3333, 0.4595], ["Si", 0.5, 0.6667, 0.4595], ["Si", 0.5, 0.1667, 0.4595], ["Si", 0.6667, 0.5, 0.4595], ["Si", 0.8333, 0.8333, 0.4595], ["Si", 0.6667, 1.0, 0.4595], ["Si", 0.8333, 0.3333, 0.4595], ["Si", 0.0, 0.6667, 0.4595], ["Si", 0.0, 0.1667, 0.4595], ["C", 0.1667, 0.6667, 0.4465], ["C", 0.3333, 0.0, 0.4465], ["C", 0.1667, 0.1667, 0.4465], ["C", 0.3333, 0.5, 0.4465], ["C", 0.5, 0.8333, 0.4465], ["C", 0.5, 0.3333, 0.4465], ["C", 0.6667, 0.6667, 0.4465], ["C", 0.8333, 0.0, 0.4465], ["C", 0.6667, 0.1667, 0.4465], ["C", 0.8333, 0.5, 0.4465], ["C", 0.0, 0.8333, 0.4465], ["C", 0.0, 0.3333, 0.4465], ["Si", 0.1667, 0.6667, 0.4077], ["Si", 0.3333, 0.0, 0.4077], ["Si", 0.1667, 0.1667, 0.4077], ["Si", 0.3333, 0.5, 0.4077], ["Si", 0.5, 0.8333, 0.4077], ["Si", 0.5, 0.3333, 0.4077], ["Si", 0.6667, 0.6667, 0.4077], ["Si", 0.8333, 0.0, 0.4077], ["Si", 0.6667, 0.1667, 0.4077], ["Si", 0.8333, 0.5, 0.4077], ["Si", 0.0, 0.8333, 0.4077], ["Si", 0.0, 0.3333, 0.4077], ["C", 1.0, 0.5, 0.3949], ["C", 0.1667, 0.8333, 0.3949], ["C", 0.0, 0.0, 0.3949], ["C", 0.1667, 0.3333, 0.3949], ["C", 0.3333, 0.6667, 0.3949], ["C", 0.3333, 0.1667, 0.3949], ["C", 0.5, 0.5, 0.3949], ["C", 0.6667, 0.8333, 0.3949], ["C", 0.5, 1.0, 0.3949], ["C", 0.6667, 0.3333, 0.3949], ["C", 0.8333, 0.6667, 0.3949], ["C", 0.8333, 0.1667, 0.3949], ["Si", 1.0, 0.5, 0.356], ["Si", 0.1667, 0.8333, 0.356], ["Si", 0.0, 0.0, 0.356], ["Si", 0.1667, 0.3333, 0.356], ["Si", 0.3333, 0.6667, 0.356], ["Si", 0.3333, 0.1667, 0.356], ["Si", 0.5, 0.5, 0.356], ["Si", 0.6667, 0.8333, 0.356], ["Si", 0.5, 1.0, 0.356], ["Si", 0.6667, 0.3333, 0.356], ["Si", 0.8333, 0.6667, 0.356], ["Si", 0.8333, 0.1667, 0.356], ["C", 0.1667, 0.6667, 0.3431], ["C", 0.3333, 0.0, 0.3431], ["C", 0.1667, 0.1667, 0.3431], ["C", 0.3333, 0.5, 0.3431], ["C", 0.5, 0.8333, 0.3431], ["C", 0.5, 0.3333, 0.3431], ["C", 0.6667, 0.6667, 0.3431], ["C", 0.8333, 0.0, 0.3431], ["C", 0.6667, 0.1667, 0.3431], ["C", 0.8333, 0.5, 0.3431], ["C", 0.0, 0.8333, 0.3431], ["C", 0.0, 0.3333, 0.3431], ["H", 0.1667, 0.6667, 0.3211], ["H", 0.3333, 0.0, 0.3211], ["H", 0.1667, 0.1667, 0.3211], ["H", 0.3333, 0.5, 0.3211], ["H", 0.5, 0.8333, 0.3211], ["H", 0.5, 0.3333, 0.3211], ["H", 0.6667, 0.6667, 0.3211], ["H", 0.8333, 0.0, 0.3211], ["H", 0.6667, 0.1667, 0.3211], ["H", 0.8333, 0.5, 0.3211], ["H", 0.0, 0.8333, 0.3211], ["H", 0.0, 0.3333, 0.3211], ["Si", 0.9989, 0.498, 0.9995], ["Si", 0.1641, 0.8306, 0.0005], ["Si", 0.0067, 0.0011, 0.0005], ["Si", 0.1704, 0.328, 0.9987], ["Si", 0.3305, 0.6689, 0.9989], ["Si", 0.3346, 0.1628, 0.0003], ["Si", 0.5045, 0.5064, 1.0], ["Si", 0.6699, 0.8347, 0.0008], ["Si", 0.5031, 0.0004, 0.0008], ["Si", 0.669, 0.334, 0.9989], ["Si", 0.8347, 0.6712, 0.9998], ["Si", 0.8347, 0.1681, 0.0007], ["C", 0.1643, 0.6643, 0.0128], ["C", 0.3344, 0.9972, 0.0129], ["C", 0.171, 0.1662, 0.0136], ["C", 0.3334, 0.5011, 0.0113], ["C", 0.501, 0.8324, 0.0125], ["C", 0.5015, 0.3345, 0.0114], ["C", 0.6695, 0.6694, 0.0137], ["C", 0.8374, 0.0023, 0.0124], ["C", 0.6685, 0.1683, 0.0133], ["C", 0.8338, 0.5017, 0.012], ["C", 0.0008, 0.8335, 0.0137], ["C", 0.0038, 0.3331, 0.0119], ["Si", 0.1658, 0.6658, 0.0516], ["Si", 0.3332, 0.9993, 0.0517], ["Si", 0.1675, 0.1666, 0.0519], ["Si", 0.3329, 0.5001, 0.051], ["Si", 0.4998, 0.8327, 0.0515], ["Si", 0.5003, 0.3335, 0.0511], ["Si", 0.6673, 0.6672, 0.052], ["Si", 0.8342, 0.0005, 0.0516], ["Si", 0.667, 0.1672, 0.0518], ["Si", 0.8333, 0.5005, 0.0512], ["Si", 0.9999, 0.8331, 0.0519], ["Si", 0.001, 0.3334, 0.0513], ["C", 0.1667, 0.5, 0.0645], ["C", 0.3333, 0.8333, 0.0645], ["C", 0.1667, 1.0, 0.0645], ["C", 0.3333, 0.3333, 0.0645], ["C", 0.5, 0.6667, 0.0645], ["C", 0.5, 0.1667, 0.0645], ["C", 0.6667, 0.5, 0.0645], ["C", 0.8333, 0.8333, 0.0645], ["C", 0.6667, 1.0, 0.0645], ["C", 0.8333, 0.3333, 0.0645], ["C", 0.0, 0.6667, 0.0645], ["C", 0.0, 0.1667, 0.0645], ["Si", 0.1667, 0.5, 0.1034], ["Si", 0.3333, 0.8333, 0.1034], ["Si", 0.1667, 1.0, 0.1034], ["Si", 0.3333, 0.3333, 0.1034], ["Si", 0.5, 0.6667, 0.1034], ["Si", 0.5, 0.1667, 0.1034], ["Si", 0.6667, 0.5, 0.1034], ["Si", 0.8333, 0.8333, 0.1034], ["Si", 0.6667, 1.0, 0.1034], ["Si", 0.8333, 0.3333, 0.1034], ["Si", 0.0, 0.6667, 0.1034], ["Si", 0.0, 0.1667, 0.1034], ["C", 0.1667, 0.6667, 0.1164], ["C", 0.3333, 0.0, 0.1164], ["C", 0.1667, 0.1667, 0.1164], ["C", 0.3333, 0.5, 0.1164], ["C", 0.5, 0.8333, 0.1164], ["C", 0.5, 0.3333, 0.1164], ["C", 0.6667, 0.6667, 0.1164], ["C", 0.8333, 0.0, 0.1164], ["C", 0.6667, 0.1667, 0.1164], ["C", 0.8333, 0.5, 0.1164], ["C", 0.0, 0.8333, 0.1164], ["C", 0.0, 0.3333, 0.1164], ["Si", 0.1667, 0.6667, 0.1552], ["Si", 0.3333, 0.0, 0.1552], ["Si", 0.1667, 0.1667, 0.1552], ["Si", 0.3333, 0.5, 0.1552], ["Si", 0.5, 0.8333, 0.1552], ["Si", 0.5, 0.3333, 0.1552], ["Si", 0.6667, 0.6667, 0.1552], ["Si", 0.8333, 0.0, 0.1552], ["Si", 0.6667, 0.1667, 0.1552], ["Si", 0.8333, 0.5, 0.1552], ["Si", 0.0, 0.8333, 0.1552], ["Si", 0.0, 0.3333, 0.1552], ["C", 1.0, 0.5, 0.168], ["C", 0.1667, 0.8333, 0.168], ["C", 0.0, 0.0, 0.168], ["C", 0.1667, 0.3333, 0.168], ["C", 0.3333, 0.6667, 0.168], ["C", 0.3333, 0.1667, 0.168], ["C", 0.5, 0.5, 0.168], ["C", 0.6667, 0.8333, 0.168], ["C", 0.5, 1.0, 0.168], ["C", 0.6667, 0.3333, 0.168], ["C", 0.8333, 0.6667, 0.168], ["C", 0.8333, 0.1667, 0.168], ["Si", 1.0, 0.5, 0.2069], ["Si", 0.1667, 0.8333, 0.2069], ["Si", 0.0, 0.0, 0.2069], ["Si", 0.1667, 0.3333, 0.2069], ["Si", 0.3333, 0.6667, 0.2069], ["Si", 0.3333, 0.1667, 0.2069], ["Si", 0.5, 0.5, 0.2069], ["Si", 0.6667, 0.8333, 0.2069], ["Si", 0.5, 1.0, 0.2069], ["Si", 0.6667, 0.3333, 0.2069], ["Si", 0.8333, 0.6667, 0.2069], ["Si", 0.8333, 0.1667, 0.2069], ["C", 0.1667, 0.6667, 0.2198], ["C", 0.3333, 0.0, 0.2198], ["C", 0.1667, 0.1667, 0.2198], ["C", 0.3333, 0.5, 0.2198], ["C", 0.5, 0.8333, 0.2198], ["C", 0.5, 0.3333, 0.2198], ["C", 0.6667, 0.6667, 0.2198], ["C", 0.8333, 0.0, 0.2198], ["C", 0.6667, 0.1667, 0.2198], ["C", 0.8333, 0.5, 0.2198], ["C", 0.0, 0.8333, 0.2198], ["C", 0.0, 0.3333, 0.2198], ["H", 0.1667, 0.6667, 0.2418], ["H", 0.3333, 0.0, 0.2418], ["H", 0.1667, 0.1667, 0.2418], ["H", 0.3333, 0.5, 0.2418], ["H", 0.5, 0.8333, 0.2418], ["H", 0.5, 0.3333, 0.2418], ["H", 0.6667, 0.6667, 0.2418], ["H", 0.8333, 0.0, 0.2418], ["H", 0.6667, 0.1667, 0.2418], ["H", 0.8333, 0.5, 0.2418], ["H", 0.0, 0.8333, 0.2418], ["H", 0.0, 0.3333, 0.2418], ["O", 0.9939, 0.1616, 0.8778], ["O", 0.4161, 0.8498, 0.756], ["O", 0.6517, 0.3002, 0.5973], ["O", 0.4255, 0.5427, 0.7049], ["Ti", 0.2013, 0.1748, 0.9413], ["O", 0.4837, 0.5006, 0.5963], ["O", 0.8136, 0.3023, 0.6474], ["O", 0.1986, 0.7268, 0.8571], ["Nb", 0.2187, 0.722, 0.9348], ["Ti", 0.5032, 0.8278, 0.623], ["Ti", 0.5995, 0.6505, 0.8504], ["O", 0.5795, 0.8139, 0.9207], ["O", 0.1253, 0.4939, 0.6453], ["Nb", 0.3124, 0.659, 0.8404], ["Nb", 0.4256, 0.7092, 0.727], ["O", 0.755, 0.8342, 0.8669], ["O", 0.7412, 0.454, 0.782], ["O", 0.5725, 0.1413, 0.7921], ["O", 0.0511, 0.726, 0.922], ["O", 0.1852, 0.4636, 0.862], ["O", 0.9355, 0.3546, 0.7719], ["O", 0.6786, 0.842, 0.9668], ["O", 0.8286, 0.7972, 0.9196], ["O", 0.008, 0.545, 0.6888], ["Nb", 0.6226, 0.6983, 0.788], ["O", 0.3322, 0.145, 0.9662], ["O", 0.2007, 0.5514, 0.8068], ["O", 0.6506, 0.5071, 0.9201], ["O", 0.0133, 0.5148, 0.5961], ["O", 0.147, 0.8188, 0.967], ["O", 0.3556, 0.9201, 0.9231], ["O", 0.1252, 0.3343, 0.6887], ["Nb", 0.9164, 0.9571, 0.8875], ["O", 0.8143, 0.1643, 0.5972], ["O", 0.3329, 0.222, 0.6974], ["O", 0.7108, 0.6419, 0.8197], ["O", 0.5067, 0.9972, 0.597], ["O", 0.525, 0.5362, 0.9671], ["O", 0.197, 0.5762, 0.9133], ["Nb", 0.9824, 0.3857, 0.6715], ["O", 0.3067, 0.7109, 0.6986], ["O", 0.7089, 0.0801, 0.7558], ["Nb", 0.9678, 0.8405, 0.6245], ["Nb", 0.0982, 0.3565, 0.8928], ["O", 0.8426, 0.0438, 0.9205], ["O", 0.8275, 0.1737, 0.9662], ["O", 0.5018, 0.6368, 0.7575], ["O", 0.3059, 0.7856, 0.6429], ["O", 0.663, 0.888, 0.7944], ["O", 0.3246, 0.6624, 0.5966], ["O", 0.6437, 0.1473, 0.9246], ["O", 0.2273, 0.5652, 0.7457], ["O", 0.4537, 0.556, 0.9167], ["O", 0.8421, 0.8327, 0.6469], ["Nb", 0.6288, 0.6602, 0.9366], ["O", 0.9986, 0.8275, 0.8186], ["O", 0.1761, 0.2996, 0.9656], ["O", 0.6795, 0.276, 0.7333], ["Nb", 0.312, 0.3768, 0.6859], ["O", 0.9949, 0.9866, 0.5966], ["Nb", 0.5231, 0.9456, 0.7865], ["Ti", 0.3688, 0.0782, 0.6832], ["O", 0.6785, 0.3272, 0.9651], ["O", 0.9828, 0.4793, 0.9653], ["O", 0.5076, 0.0686, 0.7006], ["O", 0.872, 0.619, 0.8742], ["O", 0.0909, 0.0137, 0.9199], ["O", 0.9403, 0.57, 0.8245], ["Ti", 0.3471, 0.5, 0.6178], ["O", 0.8496, 0.6882, 0.5975], ["O", 0.0425, 0.9128, 0.8704], ["O", 0.8427, 0.2049, 0.6977], ["O", 0.633, 0.8283, 0.5973], ["O", 0.2128, 0.899, 0.6868], ["Ti", 0.8367, 0.3285, 0.945], ["O", 0.4043, 0.8399, 0.8155], ["O", 0.3331, 0.359, 0.6465], ["O", 0.448, 0.1513, 0.6487], ["Nb", 0.7294, 0.2888, 0.7695], ["O", 0.4636, 0.7071, 0.864], ["Ti", 0.1413, 0.6659, 0.6176], ["O", 0.3158, 0.6847, 0.9657], ["Nb", 0.8969, 0.6671, 0.7967], ["O", 0.2246, 0.3097, 0.9113], ["O", 0.0469, 0.6736, 0.772], ["O", 0.5944, 0.8771, 0.7156], ["Nb", 0.6813, 0.1704, 0.6212], ["O", 0.4022, 0.22, 0.9192], ["Nb", 0.6807, 0.0937, 0.7181], ["Ti", 0.1865, 0.7303, 0.6739], ["O", 0.0304, 0.0034, 0.9671], ["O", 0.4594, 0.6571, 0.6399], ["Nb", 0.6763, 0.9866, 0.9379], ["O", 0.9353, 0.346, 0.9134], ["O", 0.6174, 0.9969, 0.6422], ["O", 0.3321, 0.1642, 0.5951], ["O", 0.4746, 0.6205, 0.8189], ["Nb", 0.0153, 0.7269, 0.8532], ["Ti", 0.4765, 0.413, 0.9029], ["Ti", 0.9904, 0.8317, 0.942], ["O", 0.1889, 0.3551, 0.597], ["Nb", 0.1067, 0.5364, 0.7743], ["O", 0.1615, 0.8188, 0.5955], ["Ti", 0.4599, 0.1013, 0.9374], ["Ti", 0.3082, 0.1748, 0.6305], ["O", 0.5144, 0.0074, 0.9672], ["O", 0.8356, 0.6929, 0.9661], ["O", 0.5248, 0.4768, 0.8675], ["O", 0.7941, 0.7309, 0.7712], ["O", 0.0386, 0.7071, 0.6429], ["O", 0.1521, 0.0251, 0.6419]]}, "definitions": "The barrier for holes is the channel's valence edge less the insulator's, and that for electrons is the insulator's conduction edge less the channel's. By our own rule, the glass's valence edge passes over one filled level for every 20 anions, which in oxides usually puts it 0.2 to 0.7 eV under the highest, and with nitrogen can put it further. Its conduction edge passes over up to as many empty levels that are spread over fewer than ten atoms.", "run_times": ["r²SCAN and HSE06 on the channel's crystal (8 atoms): 8 s on 16 vCPUs (Intel Xeon).", "melt, quench and vibrations of the glass with PET-MAD, 6 runs (99 atoms): 2,162 to 2,311 s each on 4 vCPUs (AMD EPYC).", "r²SCAN relaxation of the glass in the DFT code, 6 runs (99 atoms): 244 to 879 s each on 16 vCPUs (Intel Xeon).", "levels of the glass in the DFT code, once with HSE06 and twice with dielectric-dependent PBE0, 6 runs (99 atoms): 373 to 665 s each on 16 vCPUs (Intel Xeon).", "melt and quench of the insulator on the channel with PET-MAD, 10 runs (279 atoms): 1,101 to 1,541 s each on 16 vCPUs (AMD EPYC).", "r²SCAN relaxation of the stack in the DFT code, 10 runs (375 atoms): 203 to 591 s each on 16 vCPUs (Intel Xeon)."]}